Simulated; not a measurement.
{"formula": "In3AlSb4", "space_group": "I-42m", "property": "point defect", "of": {"defect": "Sb on Al's site"}, "method": {"name": "r²SCAN+rVV10 supercell at one k-point, searched from several starting structures in PBEsol, corrected for its size, and set against HSE06's band edges", "program": "VASP 6.6.1, with our DFT code for the band edges and the permittivity, and pydefect 0.10.1 for the correction", "known_error": "This sort of defect wasn't checked systematically, but donors' levels deeper than 0.1 eV were 0.4 eV from measured ones on average, and anion vacancies' 0.6 eV; formation energies were 0.5 eV off for Schottky and Frenkel pairs, nearly all in halides, and a like calculation of neutral oxygen vacancies was 0.8 eV off."}, "notes": ["Charges from +2 to −4 were calculated, in a supercell of 48 atoms whose images lie 12.0 Å apart. There, at one mean-value k-point, away from Γ, VASP relaxed 29 defect structures with PBEsol, and then, with r²SCAN+rVV10, the best at each charge that the defect held. A relaxation stops, often at its first step in the second functional, once it is predicted to gain under 4 meV more in the first or 8 meV in the second, and that gain is counted. One that runs out of steps may have up to 50 meV left. The size correction (after Kumagai and Oba) uses a static permittivity of 15.1 to 15.2 by axis.", "Only the nearest neighbours are listed, so longer bonds may be left out.", "The remaining notes are on the crystal's structure and ground state.", "Without spin–orbit coupling, a narrow gap in r²SCAN+rVV10 of a compound of Sb, Te, Hg or Tl can be too wide as well as too narrow.", "With spin–orbit coupling a gap in r²SCAN+rVV10 is usually too narrow, so it needn't be nearer the real one than the gap without."], "caution": "Some of these results are doubtful; see the notes after them.", "structure": {"cell": {"a": 6.425, "c": 12.845}, "sites": [["In", "2a", 0, 0, 0], ["In", "4d", 0, 0.5, 0.25], ["Al", "2b", 0, 0, 0.5], ["Sb", "8i", 0.2395, 0.2395, 0.3792]], "relaxed_in": "r²SCAN+rVV10", "starting_structure": "a guess, made by putting other elements into another crystal's structure, and relaxing or resizing it with learned potentials"}, "values": {"host_band_gap_eV": 0.83, "stable_charges": [2, 1, 0], "transition_levels": [{"charges": "+2/+1", "above_valence_band_eV": 0.34, "below_conduction_band_eV": 0.49}, {"charges": "+1/0", "above_valence_band_eV": 0.67, "below_conduction_band_eV": 0.16}], "formation_energy_with_fermi_level_at_valence_band_top_eV": {"+2": 0.52, "+1": 0.85, "0": 1.52, "-1": 2.8, "-2": 4.1}, "formation_energy_with_fermi_level_in_mid_gap_eV": 1.27, "growth_for_these_energies": {"favours_the_defect": "most", "chemical_potentials_from_elements_at_0_K_eV": {"Sb": 0.0, "Al": -0.48}, "in_equilibrium_with": ["elemental Sb", "solid InSb from the Materials Project", "solid InAlSb₂ from Alexandria"]}, "opposite_growth": {"chemical_potentials_from_elements_at_0_K_eV": {"Sb": -0.4, "Al": -0.08}, "in_equilibrium_with": ["elemental In", "solid InSb from the Materials Project", "solid InAlSb₂ from Alexandria"], "adds_to_formation_energy_eV": 0.8}, "unpaired_electrons": {"+2": 0, "+1": 1, "0": 0}, "capture_of_a_carrier": {"charge_before": 2, "captures": "electron", "zero_phonon_line_eV": 0.49, "relaxation_energy_eV": 0.11, "mean_phonon_energy_meV": 17, "huang_rhys_factor": 6.7, "classical_barrier_to_nonradiative_capture_eV": 0.33, "emission_peak_if_radiative_eV": 0.38, "emission_width_at_300_K_eV": 0.18}}, "ground_state": {"method": "r²SCAN+rVV10", "program": "our DFT code", "energy_above_hull_meV_per_atom": 1, "magnetic_order": "none"}, "notes_on_the_results": {"notes": ["Aligned by the mean electrostatic potential, HSE06's valence-band top lies 0.15 eV below r²SCAN+rVV10's, and its conduction-band bottom 0.10 eV above r²SCAN+rVV10's, whose gap is 0.59 eV with the supercell's settings. These values leave out spin–orbit coupling, which narrows the ground state's gap by 0.22 eV. Unless it is said below, a deep level stays put while those edges move, so its depth changes by that edge's shift.", "No negative state was found to be stable in the gap (though the crossing (0/−1) lies only 0.45 eV inside the conduction band).", "At a charge of +2, it has 4 Sb at 2.85 Å, where Al had 4 Sb at 2.67 Å. At a charge of +1, with one unpaired electron and 77% of the atoms' spin on five Sb, it has 4 Sb at 2.89 Å, where Al had 4 Sb at 2.67 Å. At a charge of 0, it has 3 Sb at 2.83 Å, where Al had 4 Sb at 2.67 Å (of which 1 Sb is now 3.95 Å away), and lies 1.7 Å off the site.", "At a charge of +2 the defect can capture an electron from the conduction-band bottom, which frees 0.49 eV. The atoms then move, by 2.4 amu^½ Å in mass-weighted distance, and give 0.11 eV to phonons, so the emission peaks at 0.38 eV. By the forces that set off that motion, the phonons' mean energy is 17 meV, and so the Huang–Rhys factor is 6.7. That makes the band 0.10 eV wide at half its height in the cold, and 0.18 eV at 300 K. The two states' parabolas cross 0.33 eV up, which is the classical barrier to capture without light. Any error in HSE06's gap passes into these energies. Stiff modes rule the phonons' mean energy, so the Huang–Rhys factor is a lower bound. In our tests in GaN, this method's emission peaks were 0.15 to 0.9 eV too low.", "These further numbers aren't settled. At a charge of +1 the search for a trapped electron found one that is bound by 0.53 eV, but only 18% of it lies on its leading atom. The distortion that traps the electron costs 0.10 eV, so that its light would peak at 0.21 eV.", "With the Fermi level at the valence-band top, the formation energy is 5.64 eV at a charge of −3 and 7.18 eV at −4. By these runs those charges are never stable, and in a larger cell the defect may not keep them."]}, "run_times": {"this_property": ["Our DFT code, r²SCAN single point, 2 runs (8 atoms): 7 s (32 k-points) and 11 s (147 k-points) on 4 vCPUs (AMD EPYC).", "Our DFT code, r²SCAN single point with band energies, 3 runs (8 atoms): from 11 s (5×5×5 k-mesh, bands at 3 k-points) to 20 s (5×5×5 k-mesh, bands at 61 k-points) on 4 vCPUs, summing to 48 s.", "Our DFT code, HSE06 single point with band energies (8 atoms, 75 k-points, bands at 1 k-point): 52 s on 16 vCPUs (AMD EPYC).", "Our DFT code, r²SCAN DFPT Γ-point phonons, permittivity and Born charges with their ground state (8 atoms, 147 k-points, further k-points of its own for the field's response): 71 s on 16 vCPUs (AMD EPYC).", "pydefect, finite-size charge corrections, 39 runs: 2 to 3 s each on 4 vCPUs, summing to 92 s.", "Its runs, timed or not, include those on the perfect crystal, and any on an element, but not those behind its hull of competing phases."]}}